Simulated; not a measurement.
{"formula": "YSc2Ru", "space_group": "P4/mmm", "property": "pair of antisites", "of": {"defect": "Sc and Y on each other's sites", "charge": 0}, "method": {"name": "r²SCAN supercell, relaxed in a fixed cell", "program": "dft", "known_error": "It wasn't checked against measurement; in our tests larger cells changed it by up to 0.52 eV, and may change it by more where the two atoms aren't neighbours or leave their sites."}, "notes": ["Two nearby atoms of unlike elements, from among Ru, Sc and Y, were exchanged in a supercell of 48 atoms that repeats every 10.8 Å, and all atoms were relaxed in the fixed cell."], "structure": {"cell": {"a": 3.257, "c": 8.563}, "sites": [["Y", "1a", 0, 0, 0], ["Sc", "2h", 0.5, 0.5, 0.3234], ["Ru", "1b", 0, 0, 0.5]], "relaxed_in": "r²SCAN", "starting_structure": "a calculated one from the Alexandria database"}, "values": {"energy_to_exchange_two_nearby_atoms_eV": 0.34}, "ground_state": {"method": "r²SCAN", "program": "dft", "energy_above_hull_meV_per_atom": 63, "magnetic_order": "none"}, "notes_on_the_results": {"notes": ["The cheapest pair is Sc–Y (3.60 Å), whose exchange takes 0.34 eV.", "The mean distance to the atoms that were nearest to each site goes from 2.81 to 2.96 Å with Y on Sc's site (1 Sc and 4 Ru, which end at 2.86 to 3.17 Å) and from 3.49 to 3.48 Å with Sc on Y's site (5 Y and 7 Sc, which end at 3.20 to 3.98 Å). Those atoms are each site's nearest before the swap, and needn't be so afterwards.", "The exchanged atoms' moments: Sc +0.4 μB, against +0.0 on its own site. Each is counted in a sphere whose size follows the atom's shortest bond, so part of a change can come from that. It has a net moment of 1.07 μB.", "The swap is set against the supercell relaxed without it, which lies 0.07 eV under the undistorted crystal. A learned potential (PET-OMat) gave DFT its first guesses, and found no other low minimum by pushing the atoms around this pair, leaving aside any in which it goes back. Also relaxed: Ru–Y (4.28 Å), 0.74 eV higher. That comparison is only on the relaxation's coarser k-points. A further pair was relaxed only with that potential, which puts Ru–Sc (2.76 Å) higher, though it can misrank them."]}, "run_times": {"this_property": ["The learned potential PET-OMat, relaxations of a supercell with an antisite pair (48 atoms, 3 defect positions): 22 s on 16 vCPUs (Intel Xeon).", "r²SCAN relaxation in a fixed cell, 5 runs (48 atoms, 18 k-points): from 78 s (6 steps) to 6.7 min (spin-polarised, 6 steps) on 16 vCPUs, summing to 15 min.", "r²SCAN single point, 6 runs (48 atoms): from 1.7 min (144 k-points) to 44 min (144 k-points, spin-polarised) on 16 vCPUs, summing to 73 min.", "r²SCAN single point, 2 runs (4 atoms): 16 s (216 k-points) and 38 s (1,728 k-points) on 4 vCPUs (AMD EPYC).", "Together these used 24 vCPU-hours.", "Its runs, timed or not, include those on the perfect crystal."]}}